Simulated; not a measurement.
{"material": "amorphous SiO₂/largely crystalline HfO₂ with an oxide layer of 75% Sr and 25% Lu", "family": "dipole layers between amorphous silica and largely crystalline hafnia", "design": {"dopant": "Sr", "codopant": "Lu", "share": 25}, "added_cations_1e14_per_cm2": {"Lu": 1.81, "Sr": 5.44}, "method": "Learned potentials made this structure. NEP89 quenched the two films, and PET-MAD relaxed them, and then, with every mass set to 25 u, melted the middle of the stack at 5000 K, held it at 3200 K for 4.5 ps, cooled it to 1400 K in 9 ps and then to 100 K, and relaxed it. r²SCAN at 500 eV (PAW, Γ point, dipole correction) then relaxed it for up to 12 steps, towards 0.12 eV/Å. Atoms tagged 0 stayed where the potentials put them, and those tagged 2 moved as one body. The undoped stacks' and crystalline oxides' values were calculated beforehand in the DFT code, with the same PAW files. A threshold shift is the vacuum step of a blank, which is the same stack with a layer of HfO₂, less this stack's.", "check_against_measurements": "This method missed its check: for six elements, differences between mean shifts were 0.32 V off, where 0.25 was allowed and predicting no change gives 0.44. That supports a large change's direction, and not its size. The other quantities are unchecked. No measured shift was compared for Lu. Measured with Sr alone, in other stacks: the most negative of five caps of unknown dose (Kirsch et al., Applied Physics Letters, 2008), whose shifts were 0.25 to 0.6 V in size (Sivasubramani et al., VLSI Symposium 2007).", "limits": "There is no silicon channel, gate metal or fixed charge, and the layer was put at the interface by hand. The potentials have no explicit long-range electrostatics. PET-MAD's energies favour large dipoles more than r²SCAN's do, so it probably exaggerates differences between layers. The slab's free faces can set its gap. The melt's height is fixed by an assumed volume for each oxide, which the added thickness mostly repeats.", "note": "This is one small glass. Its step scatters from glass to glass by 0.6 to 1.2 V, depending on the layer, so only the mean of many is a prediction. A state's shares are as the DFT code divides it among the atoms, and another division would give other shares.", "zero_of_the_shifts": "The blank only adds HfO₂ to HfO₂, which should shift nothing, yet its vacuum step lies 0.26 ± 0.05 V from that of the stack with no layer, for an unknown cause. So the zero of these shifts is unsure by about that much, and those from the blank were mostly more negative than the measured ones.", "threshold_shift_of_all_cells_V": {"mean": -1.041, "standard_error": 0.085, "cells": 128, "mean_from_the_stack_with_no_layer": -0.776}, "r2SCAN": {"vacuum_step_hafnia_less_silica_eV": -0.027, "slab_gap_eV": 4.248, "highest_filled_state_shares": {"O": 0.95, "Si": 0.0, "Hf": 0.05, "Sr": 0.0, "Lu": 0.0}, "lowest_empty_state_shares": {"O": 0.67, "Si": 0.18, "Hf": 0.05, "Sr": 0.09, "Lu": 0.02}, "threshold_shift_V": -1.828, "largest_force_left_eV_per_angstrom": 0.113, "dopants": {"Lu": {"effective_coordination_number": 5.21, "oxygen_bond_angstrom": 2.217, "share_of_its_oxygens_on_Si": 0.5, "share_of_its_oxygens_on_Hf": 0.8}, "Sr": {"effective_coordination_number": 5.02, "oxygen_bond_angstrom": 2.534, "share_of_its_oxygens_on_Si": 0.96, "share_of_its_oxygens_on_Hf": 0.28}}, "Si_O_Si_bridges": 39, "oxygens_on_one_Si": 19, "O_O_bonds": 0}, "structure_from_the_learned_potentials": {"cell_angstrom": [10.5, 10.5, 29.0], "elements": "O O O O O O O O O O Si O O Si O Si O Si Si Si O O Si O Si Si O O O O O O O O O Si Si Si Si O O O O Si Si Si Si O O O O O O Si O Si Si Si O Si Si O O O Si O O O O O O O Hf O O Hf O O O Hf Hf O Hf O Hf Hf Hf Hf O Hf O O Hf O O O Hf Hf Hf O O O O O O O O O O O O Hf Hf O Hf Hf O O O Hf O O Hf O O O O O Hf O O O O O O Hf O O Hf O O O O Hf O O Sr Sr O Lu Sr O Lu Sr O Sr O O Sr O O", "tags": "00000010100110011001011100111000000101111111001101010010101110101011111111121122221111221121212211222221111222121122121111112121212212212211222211111111111111111", "positions_angstrom": [[5.554, 1.892, 6.16], [6.562, 4.452, 5.652], [10.26, 9.547, 7.598], [0.335, 1.472, 8.716], [4.855, 10.169, 7.525], [3.696, 0.195, 5.184], [7.868, 1.916, 14.222], [0.95, 10.071, 5.271], [5.925, 6.459, 14.849], [6.982, 8.707, 7.626], [5.445, 3.518, 6.455], [3.853, 6.796, 10.755], [6.563, 10.025, 12.668], [2.313, 3.588, 6.088], [0.058, 5.784, 7.863], [3.385, 7.658, 9.448], [3.36, 0.576, 14.095], [0.138, 5.9, 6.249], [1.889, 1.726, 8.32], [3.368, 0.33, 15.733], [4.656, 7.613, 8.43], [0.746, 5.75, 14.43], [2.152, 5.584, 15.236], [7.953, 3.866, 9.637], [2.177, 0.62, 5.644], [10.296, 10.442, 8.926], [5.249, 5.322, 12.447], [3.177, 9.244, 9.8], [9.941, 1.177, 11.944], [8.821, 9.131, 5.567], [3.919, 3.954, 5.997], [5.776, 3.847, 8.044], [0.394, 7.495, 5.899], [2.238, 0.575, 7.253], [6.264, 9.827, 5.384], [5.499, 9.42, 11.641], [7.304, 8.705, 6.012], [3.192, 0.198, 10.563], [0.723, 6.181, 9.29], [6.831, 0.28, 17.239], [8.868, 10.447, 9.759], [6.221, 5.794, 9.953], [10.26, 7.242, 9.993], [2.855, 9.82, 13.136], [7.601, 5.665, 6.095], [6.919, 4.729, 8.848], [9.782, 10.267, 11.234], [4.095, 8.937, 12.561], [7.612, 5.646, 7.717], [2.103, 6.982, 8.82], [9.173, 5.46, 5.648], [7.242, 3.956, 15.925], [2.057, 3.175, 7.636], [10.387, 9.056, 6.055], [0.601, 9.89, 10.217], [5.102, 0.3, 6.041], [4.928, 5.417, 14.053], [5.566, 8.991, 8.39], [1.625, 9.034, 13.837], [8.322, 2.922, 15.37], [5.36, 6.371, 11.219], [7.103, 7.134, 5.558], [6.147, 7.7, 11.752], [1.957, 2.213, 5.222], [9.579, 5.501, 14.474], [1.336, 4.87, 5.738], [5.973, 9.282, 9.929], [9.516, 3.87, 14.649], [4.688, 0.429, 11.165], [0.982, 4.999, 10.329], [2.785, 1.462, 9.627], [9.345, 8.994, 12.082], [4.339, 3.544, 16.568], [8.437, 9.51, 19.07], [5.926, 2.923, 17.909], [1.522, 7.153, 22.284], [5.581, 9.836, 19.501], [5.111, 2.033, 20.136], [8.521, 5.788, 23.759], [10.272, 4.488, 23.388], [5.024, 1.904, 22.286], [5.024, 5.785, 23.756], [9.219, 5.219, 19.807], [1.829, 0.561, 16.303], [5.296, 0.993, 18.265], [7.077, 5.75, 16.731], [6.77, 9.737, 23.386], [6.774, 4.492, 23.386], [1.726, 9.944, 19.917], [6.833, 8.229, 19.43], [6.77, 8.264, 21.994], [0.326, 8.335, 17.924], [1.521, 1.902, 22.288], [1.705, 2.265, 20.177], [1.52, 8.593, 23.809], [8.519, 0.535, 23.763], [3.324, 3.648, 19.913], [10.391, 9.098, 19.724], [10.269, 9.739, 23.386], [3.272, 3.014, 22.002], [10.272, 3.014, 22.0], [8.518, 8.594, 23.806], [5.025, 3.344, 23.813], [7.488, 5.24, 18.646], [3.6, 9.239, 15.856], [8.591, 7.19, 20.17], [3.284, 2.602, 18.124], [5.018, 0.535, 23.758], [10.272, 8.264, 21.996], [3.271, 8.265, 21.996], [10.398, 0.465, 18.492], [8.521, 7.152, 22.281], [1.801, 1.054, 18.619], [10.342, 5.434, 18.31], [5.02, 7.153, 22.282], [3.273, 4.488, 23.388], [1.198, 7.413, 20.202], [1.522, 5.784, 23.757], [2.418, 5.032, 19.007], [6.514, 3.623, 19.706], [4.882, 3.872, 14.56], [3.522, 0.009, 18.333], [1.493, 6.59, 18.409], [5.068, 7.537, 20.235], [8.522, 3.345, 23.813], [4.987, 4.676, 20.112], [10.269, 5.736, 21.801], [3.234, 7.836, 18.377], [8.522, 1.902, 22.288], [9.122, 2.015, 16.473], [1.521, 3.342, 23.816], [3.264, 0.486, 21.802], [6.454, 7.639, 17.533], [3.272, 5.737, 21.802], [10.267, 0.486, 21.803], [3.67, 9.059, 19.856], [5.021, 8.593, 23.81], [6.769, 0.487, 21.802], [8.783, 0.172, 17.268], [4.988, 5.365, 16.999], [1.518, 0.534, 23.76], [6.773, 5.736, 21.799], [6.774, 3.015, 21.999], [3.27, 9.74, 23.387], [8.499, 3.393, 20.185], [4.516, 1.391, 16.172], [10.39, 1.173, 14.271], [7.766, 8.209, 13.821], [3.395, 6.044, 14.253], [1.115, 8.912, 16.011], [0.682, 7.176, 12.19], [2.482, 4.189, 15.927], [4.408, 7.458, 16.678], [8.076, 7.812, 9.957], [2.086, 6.822, 16.319], [9.904, 3.236, 10.569], [8.78, 6.282, 15.675], [9.127, 6.164, 13.091], [5.704, 1.678, 13.362], [2.245, 0.17, 11.884], [9.608, 9.728, 15.692]]}, "structure_after_r2SCAN": {"cell_angstrom": [10.5, 10.5, 29.0], "elements": "O O O O O O O O O O Si O O Si O Si O Si Si Si O O Si O Si Si O O O O O O O O O Si Si Si Si O O O O Si Si Si Si O O O O O O Si O Si Si Si O Si Si O O O Si O O O O O O O Hf O O Hf O O O Hf Hf O Hf O Hf Hf Hf Hf O Hf O O Hf O O O Hf Hf Hf O O O O O O O O O O O O Hf Hf O Hf Hf O O O Hf O O Hf O O O O O Hf O O O O O O Hf O O Hf O O O O Hf O O Sr Sr O Lu Sr O Lu Sr O Sr O O Sr O O", "tags": "00000010100110011001011100111000000101111111001101010010101110101011111111121122221111221121212211222221111222121122121111112121212212212211222211111111111111111", "positions_angstrom": [[5.554, 1.892, 6.16], [6.562, 4.452, 5.652], [10.26, 9.547, 7.598], [0.335, 1.472, 8.716], [4.855, 10.169, 7.525], [3.696, 0.195, 5.184], [8.138, 1.856, 14.155], [0.95, 10.071, 5.271], [6.203, 6.414, 14.806], [6.982, 8.707, 7.626], [5.445, 3.518, 6.455], [3.91, 6.775, 10.779], [6.698, 10.006, 12.614], [2.313, 3.588, 6.088], [0.058, 5.784, 7.863], [3.414, 7.635, 9.474], [3.554, 0.543, 14.089], [0.138, 5.9, 6.249], [1.889, 1.726, 8.32], [3.673, 0.261, 15.723], [4.656, 7.613, 8.43], [1.026, 5.703, 14.428], [2.437, 5.52, 15.23], [7.94, 3.861, 9.66], [2.177, 0.62, 5.644], [10.296, 10.442, 8.926], [5.442, 5.292, 12.418], [3.206, 9.22, 9.821], [10.052, 1.16, 11.927], [8.821, 9.131, 5.567], [3.919, 3.954, 5.997], [5.776, 3.847, 8.044], [0.394, 7.495, 5.899], [2.238, 0.575, 7.253], [6.264, 9.827, 5.384], [5.59, 9.418, 11.624], [7.304, 8.705, 6.012], [3.243, 0.188, 10.568], [0.742, 6.139, 9.297], [7.178, 0.228, 17.241], [8.894, 10.408, 9.796], [6.242, 5.82, 9.909], [10.29, 7.19, 10.027], [3.012, 9.801, 13.144], [7.601, 5.665, 6.095], [6.919, 4.729, 8.848], [9.862, 10.249, 11.238], [4.218, 8.904, 12.538], [7.612, 5.646, 7.717], [2.127, 6.947, 8.864], [9.173, 5.46, 5.648], [7.579, 3.862, 15.917], [2.057, 3.175, 7.636], [10.387, 9.056, 6.055], [0.647, 9.876, 10.186], [5.102, 0.3, 6.041], [5.194, 5.366, 14.04], [5.566, 8.991, 8.39], [1.804, 9.007, 13.866], [8.634, 2.828, 15.314], [5.434, 6.369, 11.216], [7.103, 7.134, 5.558], [6.242, 7.691, 11.719], [1.957, 2.213, 5.222], [9.865, 5.422, 14.465], [1.336, 4.87, 5.738], [6.004, 9.275, 9.914], [9.812, 3.788, 14.578], [4.745, 0.415, 11.157], [1.01, 4.932, 10.302], [2.805, 1.437, 9.618], [9.487, 8.976, 12.114], [4.639, 3.479, 16.57], [8.784, 9.434, 19.074], [6.259, 2.853, 17.894], [1.915, 7.058, 22.282], [5.935, 9.744, 19.471], [5.483, 1.94, 20.127], [8.914, 5.692, 23.757], [10.665, 4.392, 23.386], [5.417, 1.808, 22.284], [5.417, 5.689, 23.754], [9.595, 5.111, 19.823], [2.154, 0.454, 16.344], [5.62, 0.918, 18.249], [7.409, 5.637, 16.756], [7.163, 9.641, 23.384], [7.167, 4.396, 23.384], [2.071, 9.852, 19.922], [7.193, 8.143, 19.429], [7.163, 8.169, 21.992], [0.663, 8.204, 17.957], [1.914, 1.807, 22.286], [2.084, 2.205, 20.185], [1.913, 8.498, 23.807], [8.912, 0.439, 23.761], [3.727, 3.56, 19.918], [10.74, 8.992, 19.741], [10.662, 9.643, 23.384], [3.666, 2.918, 22.0], [10.665, 2.919, 21.998], [8.912, 8.498, 23.804], [5.418, 3.249, 23.811], [7.878, 5.133, 18.639], [3.953, 9.178, 15.808], [8.983, 7.11, 20.159], [3.653, 2.497, 18.127], [5.411, 0.439, 23.756], [10.665, 8.168, 21.994], [3.664, 8.17, 21.994], [10.737, 0.384, 18.492], [8.914, 7.057, 22.279], [2.134, 0.971, 18.646], [10.786, 5.26, 18.382], [5.414, 7.057, 22.28], [3.666, 4.392, 23.386], [1.607, 7.308, 20.21], [1.915, 5.688, 23.755], [2.953, 4.965, 18.904], [6.899, 3.509, 19.701], [5.184, 3.827, 14.55], [3.863, -0.068, 18.345], [1.888, 6.482, 18.431], [5.44, 7.455, 20.233], [8.915, 3.25, 23.811], [5.4, 4.569, 20.142], [10.662, 5.64, 21.799], [3.596, 7.781, 18.352], [8.915, 1.806, 22.286], [9.454, 1.9, 16.387], [1.914, 3.246, 23.814], [3.657, 0.391, 21.8], [6.8, 7.545, 17.526], [3.665, 5.642, 21.8], [10.66, 0.39, 21.801], [4.027, 8.97, 19.855], [5.414, 8.497, 23.808], [7.162, 0.391, 21.8], [9.122, 0.086, 17.279], [5.323, 5.29, 16.963], [1.912, 0.438, 23.758], [7.166, 5.641, 21.797], [7.167, 2.92, 21.997], [3.663, 9.644, 23.385], [8.889, 3.28, 20.185], [4.831, 1.32, 16.132], [10.654, 0.995, 14.23], [7.917, 8.145, 13.826], [3.666, 5.982, 14.241], [1.428, 8.827, 16.067], [0.836, 7.188, 12.186], [2.779, 4.119, 15.909], [4.763, 7.389, 16.658], [8.124, 7.839, 9.945], [2.409, 6.745, 16.325], [9.822, 3.35, 10.852], [9.086, 6.181, 15.685], [9.376, 6.08, 13.088], [5.938, 1.677, 13.352], [2.326, 0.136, 11.915], [9.919, 9.61, 15.713]]}, "run_times": ["melt and quench of 2 cells with the learned potential PET-MAD, 64 runs (161 atoms): 2,335 to 5,266 s each on 4 vCPUs (AMD EPYC, Intel Xeon).", "r²SCAN relaxation, 128 runs (161 atoms): 110 to 1,275 s each on 16 vCPUs (AMD EPYC, Intel Xeon).", "HSE06 single point, 4 runs (161 atoms): 382 to 676 s each on 16 vCPUs (AMD EPYC)."]}